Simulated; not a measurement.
{"formula": "Li3Cu4CrO8", "space_group": "C2/m", "property": "electric field gradients and quadrupole couplings", "method": {"name": "r²SCAN+U (U = 3 eV on Cu and 1 eV on Cr)", "program": "dft", "known_error": "In our tests on 74 crystals, none a known magnet or with a U, 83 quadrupole couplings lay typically 10% from the measured ones, but small ones can be far off, and in four salts with nearly degenerate d orbitals Fe's Mössbauer splittings were mostly 1.6 to 3 times too large."}, "notes": ["The gradients are for atoms at rest. Vzz is the tensor's principal value of largest size. A coupling is the size of eQVzz/h, for the isotope's tabulated quadrupole moment Q (Stone, IAEA, INDC(NDS)-0833, 2021). A site's number counts its element's sites in the structure's order.", "The gradients are those of the magnetic state, whose order, uneven filling of the orbitals or slight distortion can give a site a gradient or an asymmetry that the structure's symmetry forbids. Where it makes a site's atoms differ, the largest is given. An NQR line leaves out the hyperfine field of that order, which would split it.", "The remaining notes are on the crystal's structure and ground state.", "r²SCAN+U can choose the wrong magnetic order, or give one to a crystal that really has none."], "caution": "The crystal's structure or ground state is in some doubt; see the notes after the results.", "structure": {"cell": {"a": 10.636, "b": 5.666, "c": 5.583, "beta": 119.7}, "sites": [["Li", "2a", 0, 0, 0], ["Li", "4f", 0.25, 0.25, 0.5], ["Cu", "2b", 0, 0.5, 0], ["Cu", "2c", 0, 0, 0.5], ["Cu", "4e", 0.25, 0.25, 0], ["Cr", "2d", 0, 0.5, 0.5], ["O", "4i", 0.2095, 0, 0.739], ["O", "4i", 0.2906, 0, 0.2643], ["O", "8j", 0.0227, 0.2681, 0.2675]], "relaxed_in": "r²SCAN+U (U = 3 eV on Cu and 1 eV on Cr)", "starting_structure": "a calculated one from the Alexandria database"}, "values": {"sites": {"Li1": {"Vzz_1e21_V_per_m2": 0.28, "asymmetry": 0.18, "isotope": "7Li", "quadrupole_coupling_size_MHz": 0.273, "highest_NQR_line_MHz": 0.137}, "Li2": {"Vzz_1e21_V_per_m2": -0.08, "asymmetry": 0.57, "isotope": "7Li", "quadrupole_coupling_size_MHz": 0.076, "highest_NQR_line_MHz": 0.04}, "Cu1": {"Vzz_1e21_V_per_m2": -10.4, "asymmetry": 0.05, "Vzz_axis": "at 90° to its shortest bond (to O)", "isotope": "63Cu", "quadrupole_coupling_size_MHz": 55.1, "highest_NQR_line_MHz": 27.6}, "Cu2": {"Vzz_1e21_V_per_m2": 10.9, "asymmetry": 0.11, "Vzz_axis": "towards a neighbouring O", "isotope": "63Cu", "quadrupole_coupling_size_MHz": 58.2, "highest_NQR_line_MHz": 29.2}, "Cu3": {"Vzz_1e21_V_per_m2": -12.8, "asymmetry": 0.17, "Vzz_axis": "at 89° to its shortest bond (to O)", "isotope": "63Cu", "quadrupole_coupling_size_MHz": 67.9, "highest_NQR_line_MHz": 34.1}, "Cr": {"Vzz_1e21_V_per_m2": -4.84, "asymmetry": 0.6, "isotope": "53Cr", "quadrupole_coupling_size_MHz": 17.5, "highest_NQR_line_MHz": 9.28}, "O1": {"Vzz_1e21_V_per_m2": -4.92, "asymmetry": 0.03, "isotope": "17O", "quadrupole_coupling_size_MHz": 3.04, "highest_NQR_line_MHz": 0.913}, "O2": {"Vzz_1e21_V_per_m2": -3.72, "asymmetry": 0.26, "isotope": "17O", "quadrupole_coupling_size_MHz": 2.31, "highest_NQR_line_MHz": 0.683}, "O3": {"Vzz_1e21_V_per_m2": 8.65, "asymmetry": 0.59, "isotope": "17O", "quadrupole_coupling_size_MHz": 5.35, "highest_NQR_line_MHz": 1.52}}}, "ground_state": {"method": "r²SCAN+U", "program": "dft", "energy_above_hull_meV_per_atom": 92, "magnetic_order": "ferrimagnetic", "kind_of_order_is_decided_in_this_method": false}, "notes_on_the_results": {"notes": ["By Löwdin's projections, Cu1's d orbitals hold 9.31 electrons, and dxy + dx²−y² − (dxz + dyz)/2 − dz² is −0.59, with z along the axis of Vzz; Cu2's d orbitals hold 9.24 electrons, and dxy + dx²−y² − (dxz + dyz)/2 − dz² is +0.42, with z along the axis of Vzz; Cu3's d orbitals hold 9.28 electrons, and dxy + dx²−y² − (dxz + dyz)/2 − dz² is −0.64, with z along the axis of Vzz. These counts move charge from anions to cations, so they compare only between sites with like neighbours, and to about 0.03 electron. A positive imbalance makes Vzz more positive, but uneven p orbitals, which aren't counted, often outweigh it.", "At Li1, Li2, Cr, O1, O2 and O3, a coarser mesh of k-points may change the gradient by up to a quarter, or by 0.04 × 10²¹ V/m² where it is small.", "The remaining notes are on the crystal's structure and ground state.", "The magnetic order is undecided, since the lowest states are too close to rank with confidence.", "The electrons with a U may settle in several states, and this is the lowest that a search found in this cell.", "The crystal comes out as a metal with its U, which suits insulators: a U favours moments, and an order of charges or orbitals that would open a gap can be missed."]}, "run_times": {"this_property": ["r²SCAN+U single point with electric field gradients, 2 runs (16 atoms, spin-polarised): 95 s (675 k-points) and 3.6 min (1,452 k-points) on 16 vCPUs (Intel Xeon).", "r²SCAN+U single point (16 atoms, 700 k-points, spin-polarised): 85 s on 16 vCPUs (Intel Xeon).", "Together these used 1.8 vCPU-hours."]}}